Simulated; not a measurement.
{"formula": "RaOsF6", "space_group": "R-3m", "property": "magnetic ground state among collinear orders", "method": {"name": "r²SCAN", "program": "dft", "known_error": "On insulators without a U in our tests, it told rightly whether a magnet has a net moment or is an antiferromagnet in 124 of 135, missed measured ordered moments by 0.4 μB on average, and gave an order to 9 of 22 that really have none."}, "notes": ["The moments are spins alone, and a site's is that within a sphere whose radius is about 0.4 of its atom's shortest bond. That holds only a third to three quarters of a 4d or 5d ion's spin.", "The values with spin–orbit coupling rest on a further run, with no atom moved and the spins started along c. All the others leave it out.", "Nearly all the compounds of Ra from which the hull is built are copies of like elements' compounds, so a missing competing phase is likelier than usual.", "With spin–orbit coupling a gap in r²SCAN is usually too narrow, so it needn't be nearer the real one than the gap without.", "The magnetic orders were compared without spin–orbit coupling, which is strong on Os, and can change which is lowest."], "caution": "Some of these results are doubtful; see the notes after them.", "values": {"magnetic_order": "ferromagnetic", "kind_of_order_is_decided_in_this_method": false, "net_moment_μB_per_formula_unit": 2.0, "magnetisation_T": 0.19, "site_moments_μB": {"Os": 1.03, "F": 0.06}, "with_spin_orbit": {"sizes_of_spin_moments_μB": {"Os": 0.94}, "net_spin_moment_μB_per_formula_unit": 1.86}, "without_it_on_the_same_k_points": {"sizes_of_spin_moments_μB": {"Os": 1.03}, "net_spin_moment_μB_per_formula_unit": 2.0}, "list_of_orders": [{"order": "spins opposed in half of the Os–Os pairs at 5.06 Å and all at 6.59 Å", "energy_meV_per_magnetic_atom": -0.1}, {"order": "spins opposed in 1/3 of the Os–Os pairs at 5.06 Å and 2/3 at 6.59 Å", "energy_meV_per_magnetic_atom": -0.1}, {"order": "spins opposed in half of the Os–Os pairs at 5.06 Å and 2/3 at 6.59 Å", "energy_meV_per_magnetic_atom": 0.0}, {"order": "spins opposed in 2/3 of the Os–Os pairs at 5.06 Å and 2/3 at 6.59 Å", "energy_meV_per_magnetic_atom": 0.0}, {"order": "spins opposed in all of the Os–Os pairs at 5.06 Å and none at 6.59 Å", "energy_meV_per_magnetic_atom": 0.0}, {"order": "parallel spins", "energy_meV_per_magnetic_atom": 0}]}, "structure": {"cell": {"a": 7.683, "c": 7.318}, "sites": [["Ra", "3a", 0, 0, 0], ["Os", "3b", 0, 0, 0.5], ["F", "18h", 0.1184, 0.8816, 0.6568]], "relaxed_in": "r²SCAN", "starting_structure": "a guess, made by putting other elements into another crystal's structure, with its cell estimated from like compounds, by learned potentials and a fit to DFT's volumes"}, "ground_state": {"method": "r²SCAN", "program": "dft", "energy_above_hull_meV_per_atom": 0}, "notes_on_the_results": {"notes": ["By their coarse meshes of k-points, the list's energies can be several meV off.", "The lowest orders that were compared lie within 1 meV per magnetic atom of each other, so in this method the crystal would order only below about 10 K, if at all, unless other pairs of spins couple more strongly.", "The magnetic order is undecided, since the lowest states are too close to rank with confidence. One of them has opposed spins and no net moment, and the values are for another.", "No state is clearly lower than this one, of those found from eight collinear starts. The list's distances and energies, per Os, are from rougher runs with fewer k-points, on the structure relaxed from parallel spins. With the full k-points, and relaxed only where that promised a gain, the best other state lies 0.1 meV per Os lower. That is so slight that parallel spins are shown by convention. The gap depends on the order: in r²SCAN and on the same k-points, another state, with opposed spins and no net moment, has a gap that is 0.07 eV wider. The list leaves out further states, from 0.0 up.", "Without a U, the gap in r²SCAN of a compound with moments on an open d shell can be several times too narrow.", "By the formula's charges, its Os has four 5d electrons, and in an octahedron spin–orbit coupling usually leaves such an ion with no moment (J = 0). So the real crystal may well have no moments on Os, and no order of them. In our tests K₂OsBr₆ and Ba₂YIrO₆ kept their moments even with the coupling, though both are really non-magnetic (Warzanowski et al., doi:10.1103/PhysRevB.108.125120, 2023; and Hammerath et al., arXiv:1707.06027, 2017)."]}}